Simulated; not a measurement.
{"formula": "CoRuSi", "space_group": "Pnma", "property": "orbital make-up of the electronic states", "method": {"name": "r²SCAN, with Löwdin's projections of the states", "program": "our DFT code", "known_error": "In our tests on 61 crystals, our DFT code and VASP agreed within 0.05 eV on a centre and 1 point on a share nine times in ten, but another choice of orbitals often changes a share by 10 to 60% of itself, and typically moves a centre by 0.1 eV, or by 0.3 for an early metal's d and 0.7 for a metal's p."}, "notes": ["Our DFT code projects the states on free atoms' orbitals, made orthogonal by Löwdin's method, and our own script averages over energy, so counts and shares are approximate.", "A shell's centre is the mean energy of the middle 80% of its filled states, over all its element's atoms, and its marks are the means around their 10% and 90% points. Its count includes its share of the bonds, so a formally empty shell has one too.", "Energies are from the Fermi level, and states are counted down to −12 eV, or −17 for Si 3p. A shell may have gaps between its marks, so its centre is a mean and needn't be a level. Weight in a distant band can pull a mark far out, and the centre too.", "Densities of states are of both spins, and are converged to about 5%, except beside narrow peaks and in dips. Those at the Fermi level are averaged over about 0.1 eV, so beside a steep edge they take in its tail.", "The rest of the states lies in shells that aren't named, such as most elements' outer s, or in no orbital, as between the atoms. Most metals' empty p shells aren't projected on, so their neighbours' counts and shares take in part of that weight.", "The remaining notes are on the crystal's structure and ground state.", "r²SCAN puts the magnetic metals Cr, Fe and Co too low in energy beside many of their compounds, so one that has been made can seem unstable, most of all where that element is among its competing phases.", "r²SCAN can give a metal moments that are too large, or that the real one lacks, and can choose the wrong order."], "caution": "The crystal's structure or ground state is in some doubt; see the notes after the results.", "values": {"filled_shells": {"Co 3d": {"electrons_per_atom": 7.8, "centre_eV": -2.24, "lower_mark_eV": -4.6, "upper_mark_eV": -0.6}, "Ru 4d": {"electrons_per_atom": 7.6, "centre_eV": -3.1, "lower_mark_eV": -6.1, "upper_mark_eV": -0.8}, "Si 3p": {"electrons_per_atom": 2.8, "centre_eV": -4.92, "lower_mark_eV": -7.7, "upper_mark_eV": -1.8}}, "states_at_the_fermi_level_per_eV_per_atom": 0.44, "mean_states_per_eV_per_atom_in_ranges_from_the_fermi_level": {"−1.5 to 0 eV": 1.01, "−0.3 to 0 eV": 0.53, "0 to 0.3 eV": 0.42, "0 to 1.5 eV": 0.54}, "shares_at_the_fermi_level_percent": {"Co 3d": 46, "Ru 4d": 40, "Si 3p": 8, "the rest": 6}, "states_at_the_fermi_level_per_eV_per_atom_of_its_element": {"Co 3d": 0.61, "Ru 4d": 0.52, "Si 3p": 0.099}}, "structure": {"cell": {"a": 4.887, "b": 4.13, "c": 7.112}, "sites": [["Co", "4c", -0.0006, 0.25, 0.2234], ["Ru", "4c", 0.1705, 0.25, 0.5937], ["Si", "4c", 0.1817, 0.25, 0.9324]], "relaxed_in": "r²SCAN", "starting_structure": "a calculated one from the Alexandria database"}, "ground_state": {"method": "r²SCAN", "program": "our DFT code", "energy_above_hull_meV_per_atom": 101, "magnetic_order": "antiferromagnetic"}, "notes_on_the_results": {"notes": ["Within 1.5 eV of the Fermi level the density of states, per eV and atom and averaged over about 0.1 eV, is highest (1.30) at −0.95 eV. Within 1.5 eV of the Fermi level it is lowest (0.40) at +0.20 eV.", "The remaining notes are on the crystal's structure and ground state.", "In its magnetic order, a distortion strains the crystal by up to 0.4% and shifts atoms by up to 0.03 Å, which is averaged out in the structure that is given."]}, "run_times": {"this_property": ["Our DFT code, r²SCAN single point with density of states (48 atoms, 105 k-points, 560-point k-mesh for the density of states, spin-polarised): 12 min on 16 vCPUs (AMD EPYC)."]}}